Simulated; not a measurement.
{"formula": "C14H11Br2Cu2N5", "space_group": "P-1", "property": "orbital make-up of the electronic states", "method": {"name": "r²SCAN+rVV10, with Löwdin's projections of the states", "program": "our DFT code", "known_error": "In our tests on 61 crystals, our DFT code and VASP agreed within 0.05 eV on a centre and 1 point on a share nine times in ten, but another choice of orbitals often changes a share by 10 to 60% of itself, and typically moves a centre by 0.1 eV, or by 0.3 for an early metal's d and 0.7 for a metal's p."}, "notes": ["Our DFT code projects the states on free atoms' orbitals, made orthogonal by Löwdin's method, and our own script averages over energy, so counts and shares are approximate.", "A shell's centre is the mean energy of the middle 80% of its filled states, over all its element's atoms, and its marks are the means around their 10% and 90% points. Its count includes its share of the bonds, so a formally empty shell has one too.", "What a shell has below the lowest energy that is counted, as in the 2s bands of N, O and F, is left out, so its count can be short.", "Energies are from the valence-band top, and states are counted down to −12 eV. A shell may have gaps between its marks, so its centre is a mean and needn't be a level. Weight in a distant band can pull a mark far out, and the centre too.", "The shares of the highest filled and the lowest empty state are means over any states that are degenerate with them. Those within 0.3 eV can differ, since a flatter band nearby can outweigh that state.", "The rest of the states lies in shells that aren't named, such as most elements' outer s, or in no orbital, as between the atoms. Most metals' empty p shells aren't projected on, so their neighbours' counts and shares take in part of that weight.", "These states are calculated without spin–orbit coupling, which would split Br 4p.", "The remaining notes are on the crystal's structure and ground state.", "r²SCAN binds monovalent Cu in halides too weakly against divalent Cu and the metal, by 0.3 to 0.5 eV for each Cu atom in our tests against measurement. So it makes the real CuCl, CuBr and CuI unstable, and halides with less Cu too stable.", "r²SCAN+rVV10 puts Cu's and Ag's filled d levels too high, so such a compound's gap is typically 0.6 to 1.1 eV too narrow, and can close."], "structure": {"cell": {"a": 7.19, "b": 9.895, "c": 11.354, "alpha": 71.45, "beta": 84.33, "gamma": 72.17}, "sites": [["Cu", "2i", 0.0189, 0.2366, 0.197], ["Cu", "2i", 0.2196, 0.3918, 0.0361], ["C", "2i", 0.0995, 0.6218, 0.5953], ["C", "2i", 0.0886, 0.0386, 0.7976], ["C", "2i", 0.1592, 0.1599, 0.7439], ["C", "2i", 0.1827, 0.9508, 0.6289], ["C", "2i", 0.1893, 0.8324, 0.5749], ["C", "2i", 0.2418, 0.177, 0.626], ["C", "2i", 0.2568, 0.0701, 0.5684], ["C", "2i", 0.2686, 0.7087, 0.4201], ["C", "2i", 0.2698, 0.8287, 0.459], ["C", "2i", 0.3678, 0.6865, 0.305], ["C", "2i", 0.4024, 0.805, 0.2078], ["C", "2i", 0.4367, 0.5444, 0.2907], ["C", "2i", 0.4561, 0.4748, 0.8139], ["C", "2i", 0.5088, 0.7761, 0.1059], ["N", "2i", 0.0028, 0.5251, 0.66], ["N", "2i", 0.0949, 0.9381, 0.7408], ["N", "2i", 0.1102, 0.7263, 0.6455], ["N", "2i", 0.1816, 0.6065, 0.4872], ["N", "2i", 0.415, 0.3619, 0.9042], ["H", "2i", 0.0472, 0.5294, 0.3868], ["H", "2i", 0.0745, 0.4535, 0.2651], ["H", "2i", 0.0199, 0.0223, 0.8885], ["H", "2i", 0.1442, 0.2408, 0.7923], ["H", "2i", 0.2935, 0.2731, 0.5797], ["H", "2i", 0.3214, 0.0813, 0.4767], ["H", "2i", 0.3338, 0.9137, 0.4022], ["H", "2i", 0.3494, 0.919, 0.2107], ["H", "2i", 0.4116, 0.4486, 0.362], ["H", "2i", 0.3982, 0.5842, 0.8264], ["H", "2i", 0.461, 0.1349, 0.9711], ["Br", "2i", 0.0894, 0.6576, 0.0188], ["Br", "2i", 0.3653, 0.1977, 0.2235]], "relaxed_in": "r²SCAN+rVV10", "starting_structure": "a measured one from the Crystallography Open Database"}, "values": {"filled_shells": {"Cu 3d": {"electrons_per_atom": 9.8, "centre_eV": -1.22, "lower_mark_eV": -3.4, "upper_mark_eV": -0.3}, "C 2p": {"electrons_per_atom": 2.4, "centre_eV": -6.51, "lower_mark_eV": -9.8, "upper_mark_eV": -3.1}, "N 2p": {"electrons_per_atom": 3.4, "centre_eV": -5.88, "lower_mark_eV": -9.6, "upper_mark_eV": -2.6}, "H 1s": {"electrons_per_atom": 0.6, "centre_eV": -7.58, "lower_mark_eV": -10.0, "upper_mark_eV": -5.0}, "Br 4p": {"electrons_per_atom": 5.6, "centre_eV": -3.55, "lower_mark_eV": -4.9, "upper_mark_eV": -1.1}}, "shares_within_0.3_eV_of_the_valence_band_top_percent": {"Cu 3d": 72, "Br 4p": 11, "N 2p": 10, "C 2p": 2, "H 1s": 1, "the rest": 5}, "shares_within_0.3_eV_of_the_conduction_band_bottom_percent": {"C 2p": 54, "N 2p": 34, "Cu 3d": 6, "Br 4p": 2, "the rest": 3}, "shares_of_the_highest_filled_state_percent": {"Cu 3d": 70, "Br 4p": 14, "N 2p": 9, "C 2p": 2, "H 1s": 1, "the rest": 5}, "shares_of_the_lowest_empty_state_percent": {"C 2p": 55, "N 2p": 34, "Cu 3d": 6, "Br 4p": 1, "the rest": 4}}, "ground_state": {"method": "r²SCAN+rVV10", "program": "our DFT code", "energy_above_hull_meV_per_atom": 202, "magnetic_order": "none"}, "notes_on_the_results": {"notes": ["The remaining notes are on the crystal's structure and ground state.", "Its volume ends 5% smaller than in the measured structure from which it began. The calculation leaves out thermal and zero-point expansion."]}, "run_times": {"this_property": ["Our DFT code, r²SCAN+rVV10 single point with density of states (68 atoms, 60 k-points, 336-point k-mesh for the density of states): 6.2 min on 16 vCPUs (AMD EPYC)."]}}